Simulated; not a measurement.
{"formula": "WCr3", "space_group": "P4/mmm", "property": "magnetic ground state among collinear orders", "method": {"name": "r²SCAN", "program": "dft", "known_error": "On metals of V to Ni other than oxides and halides in our tests, it told rightly whether a magnet has a net moment or is an antiferromagnet in 82 of 96, made strong magnets' net moments 14% too large on average, and gave moments to 13 of 22 that have no magnetic order. Its competing phases and elements may have used any of our builds. Put on one zero, their energies agreed within 0.13 meV per atom in nine of ten, but about one magnetic run in fifty ended in another state."}, "notes": ["The moments are spins alone, and a site's is that within a sphere whose radius is about 0.4 of its atom's shortest bond.", "A label such as Cr1 counts that element's sites, in the structure's order.", "The values with spin–orbit coupling rest on a further run, with no atom moved and the spins started along c. All the others leave it out.", "Moments that are too large can reverse the polarisation's sign, as they do in iron.", "r²SCAN puts the magnetic metals Cr, Fe and Co too low in energy beside many of their compounds, so one that has been made can seem unstable, most of all where that element is among its competing phases.", "In our tests r²SCAN made most magnetic metals' net moments too large, a few by over half. A weak moment can be several times too large, and even a large one may not be real."], "caution": "Some of these results are doubtful; see the notes after them.", "structure": {"cell": {"a": 4.226, "c": 2.989}, "sites": [["W", "1a", 0, 0, 0], ["Cr", "1c", 0.5, 0.5, 0], ["Cr", "2e", 0, 0.5, 0.5]], "relaxed_in": "r²SCAN", "starting_structure": "a calculated one from the Alexandria database"}, "values": {"magnetic_order": "ferrimagnetic", "kind_of_order_is_decided_in_this_method": true, "net_moment_μB_per_formula_unit": 0.11, "magnetisation_T": 0.024, "site_moments_μB": {"W": -0.68, "Cr1": -2.43, "Cr2": 1.72}, "spin_polarisation_at_fermi_level_percent": -4, "with_spin_orbit": {"sizes_of_spin_moments_μB": {"W": 0.67, "Cr": {"from": 1.72, "to": 2.43}}, "net_spin_moment_μB_per_formula_unit": 0.13}, "without_it_on_the_same_k_points": {"sizes_of_spin_moments_μB": {"W": 0.68, "Cr": {"from": 1.72, "to": 2.43}}, "net_spin_moment_μB_per_formula_unit": 0.11}, "list_of_orders": [{"order": "the ground state's order (spins opposed in all of the Cr1–Cr2 pairs at 2.59 Å)", "energy_meV_per_magnetic_atom": -225}, {"order": "no moments", "energy_meV_per_magnetic_atom": 0}]}, "ground_state": {"method": "r²SCAN", "program": "dft", "energy_above_hull_meV_per_atom": 136}, "notes_on_the_results": {"notes": ["By their coarse meshes of k-points, the list's energies can be several meV off.", "The polarisation is averaged over about 0.1 eV, and is negative since it favours the minority spin.", "Spins are opposed in all of the Cr1–Cr2 pairs at 2.59 Å and in none of the Cr1–Cr1 pairs at 2.99 Å.", "This is the lowest state found from 22 collinear starts. The list's distances and energies, per Cr, are from rougher runs with fewer k-points, on one structure close to the final one. With the two compared states relaxed and with the full k-points, this state lies 173 meV per Cr below the state without moments."]}}